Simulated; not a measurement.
{"formula": "Nb2Cu", "space_group": "P4/nmm", "property": "Bader charges", "method": {"name": "r²SCAN, with Bader's analysis of the density", "program": "our DFT code", "known_error": "In our tests on over 100 crystals, our DFT code's and VASP's mean charges of an element differed by 0.01 e in the median, and by about 0.3 e at most, in perchlorates, where our DFT code's match a calculation with all the electrons."}, "notes": ["Sites are numbered by element in the order of the structure's list, and are given only where an element's atoms differ by 0.05 e or more.", "A Bader charge is not an oxidation state: in a salt it's usually smaller, and in an alloy it also counts how the atoms share the space.", "Our own script averages the atoms' charges, and gives any maximum of the density on a bond between two like atoms of a non-metal or metalloid to those atoms.", "Electrons between the atoms, as in an electride, count as an atom's unless the density has a maximum there."], "structure": {"origin_choice": 2, "cell": {"a": 3.267, "c": 9.041}, "sites": [["Nb", "2c", 0.25, 0.25, 0.0891], ["Nb", "2c", 0.25, 0.25, 0.7269], ["Cu", "2c", 0.25, 0.25, 0.4321]], "relaxed_in": "r²SCAN", "starting_structure": "a calculated one from the Alexandria database"}, "values": {"mean_charges_e": {"Nb": 0.27, "Cu": -0.54}, "charges_of_unlike_sites_e": {"Nb1": 0.09, "Nb2": 0.45}, "mean_basin_volumes_Å3": {"Nb": 16.9, "Cu": 14.5}}, "ground_state": {"method": "r²SCAN", "program": "our DFT code", "energy_above_hull_meV_per_atom": 57, "magnetic_order": "none"}, "notes_on_the_results": {"notes": ["The remaining notes are on the crystal's structure and ground state.", "Another structure of this formula, one from Alexandria in space group Fmmm, lies 16 meV per atom below the crystal."]}, "run_times": {"this_property": ["Our DFT code, r²SCAN single point with Bader charges (6 atoms, 968 k-points): 28 s on 4 vCPUs (Intel Xeon)."]}}